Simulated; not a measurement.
{"formula": "ScGa7N8", "space_group": "Cm", "property": "surface energy and band edges", "of": {"face": "(0 0 1)", "terminations": ["ScGaN2, with Ga2N2 at 0.96 Å beneath it as cut", "Ga2N2, with Ga2N2 at 0.90 Å and Ga2N2 at 2.74 Å beneath it as cut"]}, "method": {"name": "r²SCAN on a slab, with HSE06 for the band edges that are marked so", "program": "dft", "known_error": "In our tests on ten faces, ionisation energies were on average 0.4 eV off in HSE06 and 0.8 in r²SCAN, and up to 1.1 and 1.7 too low (MgO), and seven faces' affinities 0.3 and 0.4 eV off on average, and up to 0.9 and 1.2; the surface energy is untested."}, "notes": ["The band edges are the crystal's own, and leave out the face's states in the gap, which either side may hold.", "The cut breaks 8.9 Ga–N (1.95 to 1.98 Å) and 3.0 Sc–N (2.05 Å) bonds per nm², for the two new faces together.", "The slab's two sides differ, so its energy and stress are their means, and any pair of numbers is in the order of the terminations.", "The slab is bare and stoichiometric. A learned potential (PET-OMat) chose its cut and starting positions, from which r²SCAN relaxed it, with its middle held. A reconstruction may have been missed.", "The remaining notes are on the crystal's structure and ground state.", "The gap in r²SCAN is typically 20 to 30% too narrow, by our tests."], "caution": "Some of these results are doubtful; see the notes after them.", "values": {"mean_surface_energy_J_per_m2": 1.69, "ionisation_energy_eV": [4.41, 6.32], "electron_affinity_eV": [1.84, 3.75], "ionisation_energy_hse06_eV": [4.81, 6.74], "electron_affinity_hse06_eV": [1.43, 3.36], "filled_surface_states_above_valence_top_eV": 0.36, "empty_surface_states_below_conduction_bottom_eV": 0.27, "mean_tensile_surface_stress_averaged_over_directions_N_per_m": -0.1, "outer_atoms_move_out_from_slab_middle_A": [{"N": -0.1, "Sc": 0.14, "Ga": -0.38}, {"N": {"least": -0.1, "greatest": 0.07}, "Ga": -0.31}]}, "structure": {"cell": {"a": 10.434, "b": 6.445, "c": 7.64, "beta": 133}, "sites": [["Sc", "2a", 0, 0, 0], ["Ga", "2a", 0.0884, 0, 0.6671], ["Ga", "2a", 0.504, 0, 0.0043], ["Ga", "2a", 0.5812, 0, 0.6645], ["Ga", "4b", 0.2518, 0.2526, 0.5012], ["Ga", "4b", 0.338, 0.248, 0.1709], ["N", "2a", 0.1984, 0, 0.9997], ["N", "2a", 0.2771, 0, 0.6679], ["N", "2a", 0.6937, 0, 0.0023], ["N", "2a", 0.7623, 0, 0.6538], ["N", "4b", 0.027, 0.2599, 0.1763], ["N", "4b", 0.4406, 0.2518, 0.5021]], "relaxed_in": "r²SCAN", "starting_structure": "an ordered model of a disordered alloy, made by putting other elements into a structure from the Materials Project or the Crystallography Open Database and relaxing it with the learned potential PET-OMat", "slab": {"atoms": 48, "thickness_A": 16.8, "surface_cell": {"a": 6.13, "b": 6.13, "gamma": 116.6}}}, "ground_state": {"method": "r²SCAN", "program": "dft", "energy_above_hull_meV_per_atom": 71, "magnetic_order": "none"}, "notes_on_the_results": {"notes": ["The surface stress isn't converged with thickness: a thinner slab gives 0.2 N/m.", "Another cut of this face gives 1.76 J/m², as the mean of its two sides."]}, "run_times": {"this_property": ["The learned potential PET-OMat, first guess at the structure, which DFT may not use (16 atoms): 9 s on 4 vCPUs (AMD EPYC).", "The learned potential PET-OMat, screening and relaxations of candidate slabs, 4 runs (at most 128 atoms): from 50 s (1 face) to 6.5 min (14 faces) on 16 vCPUs, summing to 11 min.", "r²SCAN single point, 21 runs: from 12 s (48 atoms, 16 k-points, cell with vacuum) to 6.2 min (80 atoms, 81 k-points, cell with vacuum) on 16 vCPUs (AMD EPYC), summing to 31 min.", "r²SCAN single point, 8 runs: from 9 s (16 atoms, 80 k-points) to 30 s (32 atoms, 16 k-points, cell with vacuum) on 4 vCPUs (AMD EPYC), summing to 2.4 min.", "r²SCAN relaxation in a fixed cell, 9 runs (cell with vacuum): from 13 s (32 atoms, 9 k-points, 4 steps) to 3.0 min (80 atoms, 36 k-points, 5 steps) on 16 vCPUs (AMD EPYC), summing to 7.5 min.", "r²SCAN single point with band energies, 3 runs (cell with vacuum): from 28 s (48 atoms, 16 k-points, bands at 13 k-points) to 1.8 min (96 atoms, 8 k-points, bands at 17 k-points) on 16 vCPUs (AMD EPYC), summing to 2.7 min.", "r²SCAN single point with band energies (16 atoms, 45 k-points, bands at 1 k-point): 9 s on 4 vCPUs (AMD EPYC).", "HSE06 single point (16 atoms, 45 k-points): 13 s on 16 vCPUs (AMD EPYC).", "HSE06 single point, 4 runs (cell with vacuum): from 96 s (32 atoms, 4 k-points) to 44 min (48 atoms, 16 k-points) on 16 vCPUs (AMD EPYC), summing to 66 min.", "Together these used 32 vCPU-hours.", "These runs were for 7 cuts of its faces together."]}}